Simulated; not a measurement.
{"series": "adsorption of a growth species, as the reaction changes (crystal: GaAs; face: (001)-c(4×4)α; cover: none)", "what_changes": "the reaction", "about": "These values are gathered from the members' own records, and the series may have further members that aren't given here. A pair of members is compared in the methods that have both. The methods disagree on it if two put it in opposite orders, each by more than any stated margin, and it's otherwise too close to tell if one is within that margin. Signs are counted likewise. A percentage is null where the mean size is within the margin. Agreement between methods doesn't show that they're right.", "quantities": [{"quantity": "the adsorption energy, in eV", "methods_and_checks": ["Plane-wave PAW DFT on slabs in the DFT code, with no zero-point terms. A learned potential proposed the structures, r²SCAN+rVV10 converged them, and any other method is a single point on those. This sort of step hasn't been checked against measurements. Where 17 of our saddles' energies from the gas were set against experiments, mostly for small molecules on silicon and metals, r²SCAN+rVV10 was off by 0.38 eV on average (70% of their mean size), and too low in 16. On the same structures the error was 0.30 eV (55%) in rev-vdW-DF2, 0.28 eV (51%) in RPBE. RPBE has no dispersion term, so can put a state that dispersion binds, as it does a large adsorbed molecule, far too high. The methods' agreement is therefore also counted without it."], "members": [{"member": "As₂(g) → As₂*", "note": "Its own record lists a doubt. It opens a bond of the surface's as it binds.", "r²SCAN+rVV10": -2.13, "HSE06-D3(BJ)": -2.46, "rev-vdW-DF2": -1.89, "RPBE": -1.25}, {"member": "As₄(g) → As₄*", "r²SCAN+rVV10": -1.03, "HSE06-D3(BJ)": -1.59, "rev-vdW-DF2": -0.95, "RPBE": 0.08}, {"member": "GaCH₃(g) → GaCH₃*", "note": "Its own record lists a doubt. It opens a bond of the surface's as it binds.", "r²SCAN+rVV10": -2.23, "HSE06-D3(BJ)": -2.43, "rev-vdW-DF2": -2.0, "RPBE": -1.48}, {"member": "GaCl(g) → GaCl*", "note": "Its own record lists a doubt. It opens a bond of the surface's as it binds.", "r²SCAN+rVV10": -1.32, "HSE06-D3(BJ)": -1.55, "rev-vdW-DF2": -1.07, "RPBE": -0.59}, {"member": "InCH₃(g) → InCH₃*", "note": "Its own record lists a doubt. It opens a bond of the surface's as it binds.", "r²SCAN+rVV10": -2.04, "HSE06-D3(BJ)": -2.29, "rev-vdW-DF2": -1.81, "RPBE": -1.23}, {"member": "InCl(g) → InCl*", "note": "Its own record lists a doubt. It opens a bond of the surface's as it binds.", "r²SCAN+rVV10": -1.13, "HSE06-D3(BJ)": -1.42, "rev-vdW-DF2": -0.88, "RPBE": -0.34}, {"member": "P₂(g) → P₂*", "note": "Its own record lists a doubt. It opens a bond of the surface's as it binds.", "r²SCAN+rVV10": -1.76, "HSE06-D3(BJ)": -2.05, "rev-vdW-DF2": -1.57, "RPBE": -0.98}, {"member": "Sb₂(g) → Sb₂*", "note": "Its own record lists a doubt. It opens a bond of the surface's as it binds.", "r²SCAN+rVV10": -2.54, "HSE06-D3(BJ)": -2.97, "rev-vdW-DF2": -2.26, "RPBE": -1.53}], "agreement": {"margin": 0.03, "all methods but RPBE": {"on_each_member's_sign": {"agree": 8, "disagree": 0}, "on_each_pair's_order": {"agree": 25, "disagree": 2, "too_close_to_tell": 1}}, "all methods": {"on_each_member's_sign": {"agree": 7, "disagree": 1}, "on_each_pair's_order": {"agree": 24, "disagree": 2, "too_close_to_tell": 2}}, "HSE06-D3(BJ) against r²SCAN+rVV10": {"on_each_member's_sign": {"agree": 8, "disagree": 0}, "on_each_pair's_order": {"agree": 25, "disagree": 2, "too_close_to_tell": 1}, "mean_difference": -0.323, "mean_absolute_difference_as_percent_of_the_mean_size": 18.2, "mean_absolute_difference_in_changes_between_members_as_percent_of_their_mean_size": 20.0}, "rev-vdW-DF2 against r²SCAN+rVV10": {"on_each_member's_sign": {"agree": 8, "disagree": 0}, "on_each_pair's_order": {"agree": 27, "disagree": 1}, "mean_difference": 0.219, "mean_absolute_difference_as_percent_of_the_mean_size": 12.3, "mean_absolute_difference_in_changes_between_members_as_percent_of_their_mean_size": 9.4}, "RPBE against r²SCAN+rVV10": {"on_each_member's_sign": {"agree": 7, "disagree": 1}, "on_each_pair's_order": {"agree": 27, "disagree": 0, "too_close_to_tell": 1}, "mean_difference": 0.858, "mean_absolute_difference_as_percent_of_the_mean_size": 48.4, "mean_absolute_difference_in_changes_between_members_as_percent_of_their_mean_size": 22.8}}}]}